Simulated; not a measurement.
{"formula": "MoRh", "space_group": "P4/mmm", "property": "electric field gradients and quadrupole couplings", "method": {"name": "r²SCAN", "program": "dft", "known_error": "In our tests on 74 crystals, 83 quadrupole couplings of various elements lay typically 10% from the measured ones, and within 25% four times in five, though small ones can be far off."}, "notes": ["The gradients are for atoms at rest. Vzz is the tensor's principal value of largest size. A coupling is the size of eQVzz/h, for the isotope's tabulated quadrupole moment Q (Stone, IAEA, INDC(NDS)-0833, 2021)."], "caution": "Some of these results are doubtful; see the notes after them.", "values": {"sites": {"Mo": {"Vzz_1e21_V_per_m2": 1.22, "asymmetry": 0.0, "Vzz_axis": "along c", "isotope": "95Mo", "quadrupole_coupling_size_MHz": 0.649, "highest_NQR_line_MHz": 0.195}, "Rh": {"Vzz_1e21_V_per_m2": 0.57, "asymmetry": 0.0}}}, "structure": {"cell": {"a": 2.728, "c": 3.894}, "sites": [["Mo", "1a", 0, 0, 0], ["Rh", "1d", 0.5, 0.5, 0.5]], "relaxed_in": "r²SCAN", "starting_structure": "a calculated one from the Alexandria database"}, "ground_state": {"method": "r²SCAN", "program": "dft", "energy_above_hull_meV_per_atom": 9, "magnetic_order": "none"}, "notes_on_the_results": {"notes": ["By Löwdin's projections, Mo's d orbitals hold 5.21 electrons, and dxy + dx²−y² − (dxz + dyz)/2 − dz² is +0.17, with z along the axis of Vzz. These counts move charge from anions to cations, so they compare only between sites with like neighbours, and to about 0.03 electron. A positive imbalance makes Vzz more positive, but uneven p orbitals, which aren't counted, often outweigh it.", "At Rh, a coarser mesh of k-points may change the gradient by up to a quarter, or by 0.04 × 10²¹ V/m² where it is small.", "The remaining notes are on the crystal's structure and ground state.", "Another structure of this formula, one from the Materials Project in space group Pmma, lies 8 meV per atom below the crystal."]}, "run_times": {"this_property": ["r²SCAN single point with electric field gradients, 2 runs (2 atoms): 19 s (13,230 k-points) and 40 s (33,640 k-points) on 4 vCPUs (Intel Xeon).", "r²SCAN single point (2 atoms, 6,936 k-points): 15 s on 4 vCPUs (Intel Xeon).", "Together these used 4.9 vCPU-minutes."]}}